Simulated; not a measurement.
{"formula": "Na2TlAsS4", "space_group": "Pmn2_1", "property": "relaxed structure and formation energy", "method": {"name": "r²SCAN+rVV10", "program": "our DFT code"}, "notes": ["The values with spin–orbit coupling rest on a further run, with no atom moved. All the others leave it out. In our tests on six compounds, our DFT code and VASP differed by 0.01 eV per atom on average in the coupling's effect on the formation energy.", "The hull is built from a list of measured and predicted phases of these elements, in the same method. Most of those were relaxed by a learned potential and then loosely by DFT, which in a few left the potential's cell as it was.", "Without spin–orbit coupling, which lowers free atoms of Tl, Pb, Bi and Po, the cohesive energy is too high.", "A label such as S1 counts that element's sites, in the structure's order.", "The formation energy is relative to bcc Na, hcp Tl, grey As and orthorhombic S₈.", "Our list of phases has no other structure of this formula, so none was compared.", "The gap in r²SCAN+rVV10 is typically 20 to 30% too narrow, by our tests."], "caution": "Some of these results are doubtful; see the notes after them.", "structure": {"cell": {"a": 10.292, "b": 6.557, "c": 5.88}, "sites": [["Na", "4b", 0.2534, 0.2324, 0], ["Tl", "2a", 0, 0.1925, 0.4762], ["As", "2a", 0, 0.6612, 0.0841], ["S", "2a", 0, 0.3473, 0.9623], ["S", "2a", 0, 0.6351, 0.4528], ["S", "4b", 0.1809, 0.81, 0.9861]], "relaxed_in": "r²SCAN+rVV10", "before_relaxation": {"source": "a calculated one from the Alexandria database", "space_group": "Pmn2_1", "cell": {"a": 10.184, "b": 6.923, "c": 6.233}, "sites": [["Na", "4b", 0.2486, 0.213, 0], ["Tl", "2a", 0, 0.2549, 0.4784], ["As", "2a", 0, 0.676, 0.0589], ["S", "2a", 0, 0.3711, 0.9552], ["S", "2a", 0, 0.6745, 0.4126], ["S", "4b", 0.184, 0.813, 0.9562]]}}, "values": {"formation_energy_eV_per_atom": -0.709, "energy_above_hull_meV_per_atom": 36, "cohesive_energy_eV_per_atom": 3.21, "band_gap_eV": 1.88, "gap_is_direct": false, "least_direct_gap_eV": 2.07, "density_g_per_cm3": 3.8, "volume_Å3_per_atom": 24.8, "magnetic_order": "none", "formation_energy_with_spin_orbit_eV_per_atom": -0.691, "band_gap_with_spin_orbit_eV": 1.81, "least_direct_gap_with_spin_orbit_eV": 1.96, "dimensions_of_bonding": 3, "is_polar": true, "nearest_neighbours_Å": {"As–S": 2.17, "Na–S": 2.7, "Tl–S": 2.91}, "neighbours": {"Na": "5 S at 2.70 to 3.11 Å and 2 Tl at 3.77 and 3.84 Å", "Tl": "6 S at 2.91 to 3.66 Å and 4 Na (2 at 3.77 and 2 at 3.84 Å) [4 more S at 4.25 to 4.33 Å]", "As": "4 S (1 at 2.17 and 3 at 2.18 Å) [AsS₄ tetrahedron, angles 105 to 117°]", "S1": "1 As at 2.18 Å, 2 Na at 2.72 Å and 2 Tl at 3.03 and 3.19 Å", "S2": "1 As at 2.17 Å, 2 Na at 2.70 Å and 1 Tl at 2.91 Å", "S3": "1 As at 2.18 Å, 3 Na (1 at 2.87, 1 at 2.95 and 1 at 3.11 Å) and 1 Tl at 3.29 Å"}, "shortest_distances_of_other_pairs_Å": {"Tl–As": 3.84}, "lowest_mixture_of_other_formulas": [{"formula": "Na3AsS4", "space_group": "P-42_1c", "share_of_atoms": 0.667, "formation_energy_eV_per_atom": -0.931, "structure_is_by_analogy": true}, {"formula": "Tl3AsS4", "space_group": "Pnma", "share_of_atoms": 0.333, "formation_energy_eV_per_atom": -0.375, "structure_is_from": "the Materials Project"}], "energy_above_that_mixture_meV_per_atom": 36}, "notes_on_the_results": {"notes": ["DFT reaches this structure both by itself and after a learned potential has taken the relaxation's first steps. No distortion of lower symmetry was looked for, except any that an order of spins or orbitals brings, so the crystal may be unstable against one.", "The crystal's relaxation moved far from the starting structure.", "Through its 5 S, Na shares edges with 2 Na, 3 Tl and 1 As, and corners with 4 Na (Na–S–Na 140 to 152°), 1 Tl and 3 As. Through its 6 S, Tl shares edges with 6 Na and 1 As, and corners with 2 Na, 4 Tl (Tl–S–Tl 142 to 175°) and 4 As. Through its 4 S, As shares edges with 2 Na and 1 Tl, and corners with 6 Na and 4 Tl.", "No moments survive from a start with parallel spins.", "The band gap is indirect, from a point near k = (0.33, 0.5, 0) to a point near k = (0.5, 0.38, 0.36). The least direct gap lies at a point near k = (0.5, 0.33, 0.47). Here k is in the reciprocal axes of the conventional cell."], "on_the_method": {"known_error": "On compounds with a large volume per atom in our tests, it missed measured formation enthalpies by 0.06 eV per atom and volumes by 1.7% on average. Its competing phases and elements may have used any of our builds. Put on one zero, their energies agreed within 0.13 meV per atom in nine of ten, but about one magnetic run in fifty ended in another state."}}, "run_times": {"relaxation_and_ground_state": ["Our DFT code, r²SCAN+rVV10 single point, 3 runs (16 atoms): from 6 s (18 k-points) to 13 s (24 k-points, spin-polarised) on 4 vCPUs (AMD EPYC), summing to 31 s.", "Our DFT code, r²SCAN+rVV10 single point (16 atoms, 108 k-points): 11 s on 16 vCPUs (Intel Xeon).", "Our DFT code, r²SCAN+rVV10 relaxation, 2 runs (16 atoms): 13 s (18 k-points, 7 steps) and 15 s (24 k-points, 9 steps) on 16 vCPUs (Intel Xeon).", "Our DFT code, r²SCAN+rVV10 relaxation (16 atoms, 18 k-points, 2 steps): 8 s on 4 vCPUs (AMD EPYC).", "Our DFT code, r²SCAN+rVV10 single point with band energies (16 atoms, 24 k-points, bands at 56 k-points): 16 s on 16 vCPUs (Intel Xeon).", "Our DFT code, r²SCAN+rVV10 single point with band energies, 2 runs (16 atoms, 24 k-points): 10 s (bands at 10 k-points) and 11 s (bands at 18 k-points) on 4 vCPUs (AMD EPYC).", "Our DFT code, r²SCAN+rVV10+SOC single point with band energies (16 atoms, 18 k-points, bands at 14 k-points): 19 s on 16 vCPUs (Intel Xeon).", "Together these used 24 vCPU-minutes."]}}